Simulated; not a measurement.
{"formula": "ScRhSi", "space_group": "Pnma", "property": "Bader charges", "method": {"name": "r²SCAN, with Bader's analysis of the density", "program": "our DFT code", "known_error": "In our tests on over 100 crystals, our DFT code's and VASP's mean charges of an element differed by 0.01 e in the median, and by about 0.3 e at most, in perchlorates, where our DFT code's match a calculation with all the electrons."}, "notes": ["A Bader charge is not an oxidation state: in a salt it's usually smaller, and in an alloy it also counts how the atoms share the space.", "Our own script averages the atoms' charges, and gives any maximum of the density on a bond between two like atoms of a non-metal or metalloid to those atoms.", "Electrons between the atoms, as in an electride, count as an atom's unless the density has a maximum there."], "caution": "The crystal's structure or ground state is in some doubt; see the notes after the results.", "values": {"mean_charges_e": {"Sc": 1.61, "Rh": -1.41, "Si": -0.2}, "mean_basin_volumes_Å3": {"Sc": 10.6, "Rh": 21.0, "Si": 16.1}}, "structure": {"cell": {"a": 6.513, "b": 4.059, "c": 7.22}, "sites": [["Sc", "4c", 0.0074, 0.25, 0.1905], ["Rh", "4c", 0.1558, 0.25, 0.5636], ["Si", "4c", 0.2872, 0.25, 0.8865]], "relaxed_in": "r²SCAN", "starting_structure": "a calculated one from the Materials Project"}, "ground_state": {"method": "r²SCAN", "program": "our DFT code", "energy_above_hull_meV_per_atom": 0, "magnetic_order": "none"}, "notes_on_the_results": {"notes": ["The remaining notes are on the crystal's structure and ground state.", "Learned potentials relaxed some other structures of this formula and put them higher, and DFT didn't calculate them, so one may still be lower."]}, "run_times": {"this_property": ["Our DFT code, r²SCAN single point with Bader charges (12 atoms, 450 k-points): 31 s on 4 vCPUs (AMD EPYC)."]}}